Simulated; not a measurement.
{"formula": "MgZr", "space_group": "P4/nmm", "property": "relaxed structure and formation energy", "method": {"name": "r²SCAN", "program": "dft", "known_error": "On alloys and other crystals with few anions or none in our tests, it missed measured formation enthalpies by 0.05 eV per atom and volumes by 1.5% on average. Its competing phases and elements may have used one too. Put on one zero, their energies agreed within 0.13 meV per atom in nine of ten, but about one magnetic run in fifty ended in another state."}, "notes": ["A learned potential took the relaxation's first steps, and DFT finished it. No distortion of lower symmetry was looked for, except any that an order of spins or orbitals brings, so the crystal may be unstable against one.", "The hull is built from a list of measured and predicted phases of these elements, in the same method. Most of those were relaxed by a learned potential and then loosely by DFT, which in a few left the potential's cell as it was.", "In our tests the cohesive energies of 22 transition metals missed by 0.4 eV per atom on average, and a compound carries its elements' errors in proportion.", "The states at the Fermi level are averaged over about 0.1 eV.", "The formation energy is relative to hcp Mg and ω-Zr (lower in r²SCAN than its usual form)."], "structure": {"origin_choice": 2, "cell": {"a": 3.083, "c": 9.676}, "sites": [["Mg", "2c", 0.25, 0.25, 0.1236], ["Zr", "2c", 0.25, 0.25, 0.6166]], "relaxed_in": "r²SCAN", "before_relaxation": {"source": "a calculated one from the Open Quantum Materials Database", "space_group": "P4/nmm", "origin_choice": 2, "cell": {"a": 3.097, "c": 9.544}, "sites": [["Mg", "2c", 0.25, 0.25, 0.1235], ["Zr", "2c", 0.25, 0.25, 0.6187]]}}, "values": {"formation_energy_eV_per_atom": -0.023, "energy_above_hull_meV_per_atom": 0, "cohesive_energy_eV_per_atom": 3.72, "band_gap_eV": 0.0, "states_at_fermi_level_per_eV_per_atom": 0.59, "unenhanced_sommerfeld_coefficient_mJ_per_K2_per_mol_of_atoms": 1.39, "density_g_per_cm3": 4.17, "volume_Å3_per_atom": 22.99, "magnetic_order": "none", "dimensions_of_bonding": 3, "is_polar": false, "nearest_neighbours_Å": {"Mg–Mg": 3.08, "Zr–Zr": 3.08}, "neighbours": {"Mg": "8 Mg (4 at 3.08 and 4 at 3.24 Å) and 4 Zr at 3.33 Å [cuboctahedron]", "Zr": "8 Zr (4 at 3.08 and 4 at 3.14 Å) and 4 Mg at 3.33 Å [cuboctahedron]"}, "lowest_mixture_of_other_formulas": [{"formula": "Mg3Zr4", "space_group": "I4/mmm", "share_of_atoms": 0.875, "formation_energy_eV_per_atom": -0.014, "structure_is_from": "Alexandria"}, {"formula": "Mg", "share_of_atoms": 0.125}], "energy_above_that_mixture_meV_per_atom": -11}, "notes_on_the_results": {"notes": ["Another structure of this formula, one from the Materials Project in space group R-3m, lies 103 meV per atom above the crystal.", "No lower state came from starting with parallel or opposed spins."]}, "run_times": {"relaxation_and_ground_state": ["The learned potential PET-MAD, first guess at the structure, which DFT may not use (4 atoms): 14 s on 4 vCPUs (AMD EPYC).", "r²SCAN single point, 11 runs: from 5 s (4 atoms, 392 k-points, light settings) to 12 s (8 atoms, 192 k-points, spin-polarised, light settings) on 4 vCPUs (AMD EPYC), summing to 95 s.", "r²SCAN relaxation (4 atoms, 392 k-points, 10 steps): 17 s on 4 vCPUs (AMD EPYC).", "r²SCAN relaxation (4 atoms, 2,250 k-points, 5 steps): 11 s on 16 vCPUs (AMD EPYC).", "r²SCAN single point with band energies (4 atoms, 486 k-points, bands at 234 k-points): 13 s on 4 vCPUs (AMD EPYC).", "Together these used 12 vCPU-minutes."]}}